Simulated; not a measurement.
{"formula": "BaZn3V2O8(OH)2", "space_group": "R-3m", "property": "dielectric response", "method": {"name": "r²SCAN perturbation theory, at 0 K", "program": "dft", "known_error": "In our tests against measurements, in r²SCAN, electronic permittivities under 5, in transition metals' compounds, were typically 10% off (4 crystals), but no tested crystal was molecular or hydrogen-bonded."}, "notes": ["The indices and the reflectance, at normal incidence, hold well below the gap and above the vibrations, and the polarisability is by Clausius and Mossotti's relation. A single permittivity is a mean over directions, and the single index and the reflectance follow from the mean electronic permittivity. The principal indices are listed lowest first, and the birefringence is their spread.", "Tensors have x along a and y in the plane of a and b, and a Born tensor is that of the atom at its site's listed position, with a row for each direction of the field. An element's sites are numbered in the structure's order.", "The listed frequencies are harmonic, at Γ and transverse, with each degenerate set given once, and a negative one is imaginary. Stability away from Γ wasn't calculated.", "The remaining notes are on the crystal's structure and ground state.", "In our tests on thirteen oxides of pentavalent V, the gap in r²SCAN was from 13% narrower than the measured one to 30% wider, and more often wider."], "caution": "Some of these results are doubtful; see the notes after them.", "structure": {"cell": {"a": 5.941, "c": 20.941}, "sites": [["Ba", "3a", 0, 0, 0], ["Zn", "9d", 0.5, 0, 0.5], ["V", "6c", 0, 0, 0.4121], ["O", "6c", 0, 0, 0.2102], ["O", "6c", 0, 0, 0.3326], ["O", "18h", 0.1607, 0.8393, 0.562], ["H", "6c", 0, 0, 0.2577]], "relaxed_in": "r²SCAN", "starting_structure": "a measured one from the Crystallography Open Database"}, "values": {"static_permittivity": null, "electronic_permittivity": 3.79, "ionic_permittivity": null, "refractive_index": 1.95, "principal_refractive_indices": [1.943, 1.943, 1.957], "birefringence": 0.015, "reflectance_below_the_gap": 0.103, "electronic_polarisability_Å3_per_formula_unit": 24.6, "static_permittivity_tensor": null, "electronic_permittivity_tensor": [[3.77, 0, 0], [0, 3.77, 0], [0, 0, 3.83]], "born_charges_e": [{"site": "Ba", "mean": 2.81, "tensor": [[2.82, 0, 0], [0, 2.82, 0], [0, 0, 2.8]]}, {"site": "Zn", "mean": 2.49, "tensor": [[3.11, 0, 0], [0, 2.01, 0.43], [0, -0.12, 2.37]]}, {"site": "V", "mean": 3.55, "tensor": [[3.58, 0, 0], [0, 3.58, 0], [0, 0, 3.49]]}, {"site": "O1", "mean": -1.81, "tensor": [[-1.53, 0, 0], [0, -1.53, 0], [0, 0, -2.38]]}, {"site": "O2", "mean": -1.76, "tensor": [[-0.82, 0, 0], [0, -0.82, 0], [0, 0, -3.65]]}, {"site": "O3", "mean": -2.01, "tensor": [[-2.8, 0.95, 0.66], [0.95, -1.7, -0.38], [0.6, -0.35, -1.51]]}, {"site": "H", "mean": 0.88, "tensor": [[0.27, 0, 0], [0, 0.27, 0], [0, 0, 2.12]]}], "infrared_active_frequencies_cm-1": [-21, 84, 115, 134, 162, 187, 192, 260, 350, 362, 371, 523, 555, 737, 787, 908, 1020, 3031], "permittivity_that_each_adds": null, "other_optical_frequencies_cm-1": [53, 118, 170, 174, 221, 256, 318, 358, 409, 481, 483, 734, 811, 908, 1020, 3033], "highest_polar_longitudinal_frequency_cm-1": 3123}, "ground_state": {"method": "r²SCAN", "program": "dft", "energy_above_hull_meV_per_atom": 0, "magnetic_order": "none"}, "notes_on_the_results": {"notes": ["The static permittivity is too unsure to count as a result. A polar vibration, at 21i cm⁻¹, is too near zero to tell whether the crystal would distort, since for such a vibration a real frequency under 22 cm⁻¹ can't be told from an imaginary one. From the electrons and the real vibrations alone, the static permittivity would be 11.4 in the plane of a and b and 11.7 along c, with a mean of 11.5. That leaves out a polar vibration that came out imaginary or at zero, so a real crystal's value may be far higher for a field along that vibration's dipole.", "The lowest optical vibration's kinetic energy is 51% Ba, 29% O and 16% Zn, and the highest one's 93% H.", "By site, the lowest vibration's kinetic energy is 51% Ba, 23% O2 and 16% Zn.", "A proton lies in a short hydrogen bond, which harmonic vibrations describe poorly.", "The structure's symmetry forbids piezoelectricity."]}, "run_times": {"this_property": ["r²SCAN DFPT Γ-point phonons, permittivity and Born charges with their ground state (18 atoms, 50 k-points, further k-points of its own for the field's response): 32 s on 16 vCPUs (AMD EPYC)."]}}